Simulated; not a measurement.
{"formula": "Rb3Ti3P7S25", "space_group": "P6_3", "property": "orbital make-up of the electronic states", "method": {"name": "r²SCAN+rVV10, with Löwdin's projections of the states", "program": "our DFT code", "known_error": "In our tests on 61 crystals, our DFT code and VASP agreed within 0.05 eV on a centre and 1 point on a share nine times in ten, but another choice of orbitals often changes a share by 10 to 60% of itself, and typically moves a centre by 0.1 eV, or by 0.3 for an early metal's d and 0.7 for a metal's p."}, "notes": ["Our DFT code projects the states on free atoms' orbitals, made orthogonal by Löwdin's method, and our own script averages over energy, so counts and shares are approximate.", "A shell's centre is the mean energy of the middle 80% of its filled states, over all its element's atoms, and its marks are the means around their 10% and 90% points. Its count includes its share of the bonds, so a formally empty shell has one too.", "Energies are from the valence-band top, and states are counted down to −17 eV. A shell may have gaps between its marks, so its centre is a mean and needn't be a level. Weight in a distant band can pull a mark far out, and the centre too.", "The shares of the highest filled and the lowest empty state are means over any states that are degenerate with them. Those within 0.3 eV can differ, since a flatter band nearby can outweigh that state.", "The rest of the states lies in shells that aren't named, such as most elements' outer s, or in no orbital, as between the atoms. Most metals' empty p shells aren't projected on, so their neighbours' counts and shares take in part of that weight.", "These states are calculated without spin–orbit coupling, which would split Rb 4p.", "The remaining notes are on the crystal's structure and ground state.", "The gap in r²SCAN+rVV10 is typically 20 to 30% too narrow, by our tests."], "structure": {"cell": {"a": 18.299, "c": 6.825}, "sites": [["Rb", "6c", 0.1222, 0.5161, 0], ["Ti", "6c", 0.082, 0.7734, 0.6086], ["P", "2b", "1/3", "2/3", 0.5024], ["P", "6c", 0.0632, 0.2588, 0.3896], ["P", "6c", 0.1308, 0.6374, 0.5053], ["S", "2b", "1/3", "2/3", 0.7875], ["S", "6c", 0.0629, 0.8198, 0.9222], ["S", "6c", 0.0673, 0.8704, 0.3979], ["S", "6c", 0.07, 0.3163, 0.1271], ["S", "6c", 0.0742, 0.6838, 0.3272], ["S", "6c", 0.085, 0.5151, 0.5074], ["S", "6c", 0.1181, 0.3471, 0.6039], ["S", "6c", 0.138, 0.6908, 0.772], ["S", "6c", 0.2542, 0.7028, 0.3604]], "relaxed_in": "r²SCAN+rVV10", "starting_structure": "a calculated one from the Open Quantum Materials Database"}, "values": {"filled_shells": {"Rb 4p": {"electrons_per_atom": 6.0, "centre_eV": -10.1, "lower_mark_eV": -10.2, "upper_mark_eV": -10.0}, "Ti 3d": {"electrons_per_atom": 2.6, "centre_eV": -2.4, "lower_mark_eV": null, "upper_mark_eV": -0.8}, "P 3p": {"electrons_per_atom": 2.8, "centre_eV": null, "lower_mark_eV": null, "upper_mark_eV": -3.8}, "S 3p": {"electrons_per_atom": 4.5, "centre_eV": -2.33, "lower_mark_eV": -5.8, "upper_mark_eV": -0.5}}, "shares_within_0.3_eV_of_the_valence_band_top_percent": {"S 3p": 95, "Ti 3d": 2, "P 3p": 1, "the rest": 2}, "shares_within_0.3_eV_of_the_conduction_band_bottom_percent": {"Ti 3d": 74, "S 3p": 17, "P 3p": 1, "the rest": 8}, "shares_of_the_highest_filled_state_percent": {"S 3p": 98, "Ti 3d": 1, "the rest": 1}, "shares_of_the_lowest_empty_state_percent": {"Ti 3d": 79, "S 3p": 12, "the rest": 9}}, "ground_state": {"method": "r²SCAN+rVV10", "program": "our DFT code", "energy_above_hull_meV_per_atom": 0, "magnetic_order": "none"}, "notes_on_the_results": {"notes": ["Part of P 3p lies far down, among the s bands, which pull its lower mark down to −13.1 eV, and can pull its centre too, which comes out at −7.61 eV, so neither is given as a value.", "Part of Ti 3d lies far down, among the s bands, which pull its lower mark down to −7.5 eV, so that isn't given as a value.", "The highest energy at which Rb 4p holds most of the states is −10.01 eV, and the next band begins 0.55 eV above that."]}, "run_times": {"this_property": ["Our DFT code, r²SCAN+rVV10 single point with density of states (76 atoms, 36 k-points, 128-point k-mesh for the density of states): 12 min on 16 vCPUs (AMD EPYC)."]}}